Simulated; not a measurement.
{"material": "Pnma PdSi(011) on Pm-3m YZn(100)", "family": "joints between two conductors", "design": {"substrate": "YZn", "film": "PdSi", "fit": 1}, "method": "One abrupt interface between two stoichiometric slabs in vacuum, at 0 K, with the film strained to the substrate. Indices are on the axes of each space group's standard setting. Each crystal was relaxed beforehand in r²SCAN+rVV10 in VASP. The learned potential PET-MAD ranked its faces and endings, and with D3 chose the arrangement, and but for magnetic metals and some other magnets set the film's thinning and inner displacements and each slab's far face, which DFT holds as they are. r²SCAN+rVV10 in our DFT code (PAW, 480 eV, dipole correction) relaxed up to 6 Å on each side of the interface, and the same atoms of each slab alone, for up to three pairs of endings. The values are those of the pair with the highest work of separation less the cost of its two cuts, which is the potential's less what the bare slabs gain in DFT.", "check_against_measurements": {"summary": "The works were compared with published values for 30 pairs. The 6 pairs of solid elements, whose values rest on estimated surface energies, were 0.27 J/m² off (root mean square), but the 24 of a metal on a carbide, nitride or boride, mostly measured as liquid drops and then raised by 28% (the median by which the solid metals' calculated surface energies exceed their liquids' measured surface tensions), were 1.3 J/m² too high on average, and their differences hardly beat predicting none (1.15 against 1.26 J/m²). The work functions of 41 faces, nearly all of elements, were 0.31 eV off, and 0.11 eV too low on average. Works between other compounds, and the distance, are unchecked. About a fifth of the library was added after this comparison: most of its magnets, ordered alloys and semimetals, every crystal of over 24 atoms, and those with Pr, Nd or a noble gas.", "properties": {"work of separation": {"bar": "missed, with an error in a change of 1.18 J/m², against a bar of 0.45 and 1.44 for predicting no change", "least_change_taken_as_resolved": "1.45 J/m²"}, "contact potential": {"bar": "missed, with an error in a change of 0.41 eV, against a bar of 0.30 and 0.82 for predicting no change", "least_change_taken_as_resolved": "0.45 eV"}}}, "warnings": ["Nothing tests how far the two crystals would react in time, or whether this interface could be grown. Other faces, endings or oxygen contents can give very different values."], "substrate": {"formula": "YZn", "space_group": "Pm-3m", "lattice_lengths_A": [3.553, 3.553, 3.553], "face": "(100)", "cells_in_the_ending": 1, "outer_planes_before_relaxing": "Y, Zn at 1.8 Å", "on_the_relaxed_bare_face": "each element's outermost atom lies at a depth of 0.0 Å for Y and 1.6 Å for Zn", "bare_work_function_eV": 3.18}, "film": {"formula": "PdSi", "space_group": "Pnma", "lattice_lengths_A": [5.599, 3.411, 6.148], "face": "(011)", "cells_in_the_ending": 1, "outer_planes_before_relaxing": "Si₂, Pd₂ at 0.8 Å, Pd₂ at 1.1 Å, Si₂ at 1.9 Å", "on_the_relaxed_bare_face": "each element's outermost atom lies at a depth of 0.0 Å for Si and 0.9 Å for Pd", "note": "The lattice lengths are the unstrained crystal's, and the bare levels the strained film's.", "bare_work_function_eV": 4.96}, "fit": "2 cells of PdSi(011) on 6 of YZn(100), with [01-1] along [010], in 75.7 Å² and 112 atoms; the film is strained by +1.1% and −4.8% in the plane and +2.1% along its normal", "values": {"work_of_separation_J_per_m2": 3.08, "shortest_distance_across_A": 2.8, "contact_potential_eV": 1.77}, "standard_errors": {}, "definitions": {"work_of_separation_J_per_m2": "The energy to part the interface into two relaxed slabs, with the film still strained.", "shortest_distance_across_A": "The shortest distance between an atom of the substrate and one of the film.", "contact_potential_eV": "The film's work function less the substrate's, on the bare faces that join."}, "search": ["the learned potential PET-MAD, with D3's dispersion, relaxed 32 placings of 2 pairs of endings, and has a work of separation of 3.16 J/m² for this one", "YZn ends, before relaxing and in one cell of its face, in Y, Zn at 1.8 Å", "PdSi ends, before relaxing and in one cell of its face, in Si₂, Pd₂ at 0.8 Å, Pd₂ at 1.1 Å, Si₂ at 1.9 Å"], "other_endings": ["in the same DFT with YZn ending in Zn, Y at 1.8 Å, which ranks 0.44 J/m² behind: contact potential +0.70 eV and work of separation 2.62 J/m², with a bare work function of 4.26 eV for YZn and Si–Zn nearest across (its joined cell's furthest atom, of Zn, moved 1.35 Å; less sure, for a rearranged joined cell)"], "bonding": "shortest distance across 2.80 Å (Si–Y, the film's atom first); contacts within 1.17 times their covalent radii and 0.7 Å of both atoms' shortest: Si–Y 18.5 per nm² at 2.80–3.48 Å, Pd–Y 15.8 per nm² at 3.00–3.37 Å", "structure": {"cell_A": [[7.106, 0.0, 0.0], [0.0, 10.659, 0.0], [0.0, 0.0, 38.4]], "symbols": "Zn Y Zn Y Zn Y Zn Y Zn Y Zn Y Zn Y Zn Y Zn Y Zn Y Zn Y Zn Y Zn Y Zn Y Zn Y Zn Y Zn Y Zn Y Zn Y Zn Y Zn Y Zn Y Zn Y Zn Y Si Si Pd Pd Pd Pd Si Si Si Si Pd Pd Pd Pd Si Si Si Si Pd Pd Pd Pd Si Si Si Si Pd Pd Pd Pd Si Si Si Si Pd Pd Pd Pd Si Si Si Si Pd Pd Pd Pd Si Si Si Si Pd Pd Pd Pd Si Si Si Si Pd Pd Pd Pd Si Si", "substrate_atoms": 48, "positions_from_the_learned_potential_A": [[1.78, 1.77, 6.72], [7.1, 10.65, 8.32], [1.78, 1.78, 10.12], [0.0, 0.0, 11.88], [1.78, 1.78, 13.66], [0.02, 10.5, 15.54], [1.62, 1.85, 17.01], [0.77, 0.41, 19.38], [1.78, 5.33, 6.72], [7.1, 3.55, 8.32], [1.78, 5.33, 10.12], [0.0, 3.55, 11.88], [1.78, 5.33, 13.66], [7.07, 3.5, 15.36], [1.72, 5.27, 17.08], [6.95, 3.91, 18.89], [1.78, 8.88, 6.72], [7.1, 7.1, 8.32], [1.78, 8.88, 10.12], [0.0, 7.11, 11.88], [1.78, 8.88, 13.66], [0.02, 7.05, 15.4], [2.06, 9.0, 17.28], [7.0, 7.5, 18.81], [5.33, 1.77, 6.72], [3.55, 10.65, 8.32], [5.33, 1.78, 10.12], [3.55, 0.0, 11.88], [5.33, 1.78, 13.66], [3.58, 0.16, 15.54], [5.62, 1.67, 17.28], [4.33, 10.23, 19.38], [5.33, 5.33, 6.72], [3.55, 3.55, 8.32], [5.33, 5.33, 10.12], [3.55, 3.55, 11.88], [5.33, 5.33, 13.66], [3.58, 3.6, 15.4], [5.28, 5.38, 17.07], [3.45, 3.14, 18.82], [5.33, 8.88, 6.72], [3.55, 7.1, 8.32], [5.33, 8.88, 10.12], [3.55, 7.11, 11.88], [5.33, 8.88, 13.66], [3.51, 7.16, 15.36], [5.18, 8.81, 17.0], [3.4, 6.75, 18.87], [0.42, 5.78, 31.67], [3.98, 4.83, 31.68], [2.58, 6.65, 30.91], [6.13, 9.3, 30.91], [5.42, 6.59, 30.63], [1.87, 4.03, 30.63], [0.44, 7.57, 29.93], [3.99, 8.38, 29.93], [1.99, 5.71, 28.79], [5.54, 4.91, 28.79], [4.13, 6.68, 27.99], [0.57, 9.27, 27.99], [7.02, 6.61, 27.64], [3.47, 4.0, 27.63], [2.04, 7.56, 26.85], [5.6, 8.39, 26.85], [3.65, 5.72, 25.79], [0.1, 4.9, 25.79], [5.79, 6.67, 24.99], [2.24, 9.27, 24.96], [1.55, 6.6, 24.6], [5.11, 4.02, 24.6], [3.72, 7.54, 23.95], [0.13, 8.38, 23.8], [5.17, 5.75, 22.7], [1.63, 4.87, 22.7], [0.19, 6.69, 21.92], [3.73, 9.26, 22.17], [3.02, 6.64, 21.82], [6.57, 3.99, 21.84], [5.16, 7.59, 20.92], [1.78, 8.51, 20.75], [0.42, 0.45, 31.67], [3.98, 10.16, 31.68], [2.58, 1.32, 30.91], [6.13, 3.97, 30.91], [5.42, 1.26, 30.63], [1.87, 9.36, 30.63], [0.44, 2.24, 29.93], [3.99, 3.05, 29.93], [1.99, 0.38, 28.79], [5.54, 10.24, 28.79], [4.13, 1.35, 27.99], [0.57, 3.94, 27.99], [7.02, 1.28, 27.64], [3.47, 9.33, 27.63], [2.04, 2.23, 26.85], [5.6, 3.06, 26.85], [3.65, 0.42, 25.77], [0.1, 10.21, 25.78], [5.79, 1.34, 24.96], [2.24, 3.95, 24.99], [1.57, 1.27, 24.68], [5.12, 9.35, 24.68], [3.68, 2.24, 23.8], [0.17, 3.09, 23.97], [5.16, 0.41, 22.71], [1.61, 10.22, 22.71], [0.18, 1.36, 22.18], [3.74, 3.94, 21.92], [3.07, 1.26, 21.58], [6.63, 9.37, 21.58], [5.34, 2.12, 20.75], [1.6, 3.04, 20.93]], "relaxed_positions_A": [[1.78, 1.77, 6.72], [7.1, 10.65, 8.32], [1.78, 1.78, 10.12], [0.0, 0.0, 11.88], [1.78, 1.78, 13.66], [-0.01, 10.53, 15.53], [1.62, 1.88, 17.03], [0.98, 0.34, 19.42], [1.78, 5.33, 6.72], [7.1, 3.55, 8.32], [1.78, 5.33, 10.12], [0.0, 3.55, 11.88], [1.78, 5.33, 13.66], [7.09, 3.51, 15.32], [1.74, 5.28, 17.09], [6.99, 3.81, 18.87], [1.78, 8.88, 6.72], [7.1, 7.1, 8.32], [1.78, 8.88, 10.12], [0.0, 7.11, 11.88], [1.78, 8.88, 13.66], [0.04, 7.06, 15.41], [2.01, 8.96, 17.21], [7.02, 7.46, 18.85], [5.33, 1.77, 6.72], [3.55, 10.65, 8.32], [5.33, 1.78, 10.12], [3.55, 0.0, 11.88], [5.33, 1.78, 13.66], [3.55, 0.13, 15.53], [5.57, 1.7, 17.23], [4.54, 10.3, 19.42], [5.33, 5.33, 6.72], [3.55, 3.55, 8.32], [5.33, 5.33, 10.12], [3.55, 3.55, 11.88], [5.33, 5.33, 13.66], [3.59, 3.6, 15.41], [5.3, 5.38, 17.09], [3.47, 3.2, 18.86], [5.33, 8.88, 6.72], [3.55, 7.1, 8.32], [5.33, 8.88, 10.12], [3.55, 7.11, 11.88], [5.33, 8.88, 13.66], [3.53, 7.15, 15.32], [5.18, 8.78, 17.02], [3.44, 6.86, 18.86], [0.35, 5.78, 31.78], [3.9, 4.83, 31.78], [2.51, 6.65, 31.01], [6.05, 9.3, 31.01], [5.35, 6.59, 30.73], [1.8, 4.03, 30.73], [0.37, 7.57, 30.04], [3.92, 8.38, 30.03], [1.91, 5.71, 28.9], [5.46, 4.91, 28.9], [4.05, 6.68, 28.1], [0.5, 9.27, 28.1], [6.95, 6.62, 27.75], [3.39, 4.01, 27.74], [1.97, 7.56, 26.96], [5.53, 8.39, 26.96], [3.6, 5.71, 25.86], [0.05, 4.92, 25.87], [5.73, 6.68, 25.05], [2.17, 9.28, 25.06], [1.52, 6.61, 24.69], [5.07, 4.01, 24.69], [3.66, 7.57, 23.99], [0.09, 8.39, 23.86], [5.19, 5.75, 22.75], [1.64, 4.88, 22.75], [0.22, 6.69, 21.99], [3.77, 9.26, 22.13], [3.03, 6.64, 21.84], [6.58, 3.99, 21.85], [5.2, 7.55, 20.97], [1.77, 8.45, 20.83], [0.35, 0.45, 31.78], [3.9, 10.16, 31.78], [2.51, 1.32, 31.01], [6.05, 3.97, 31.01], [5.35, 1.26, 30.73], [1.8, 9.36, 30.73], [0.37, 2.24, 30.04], [3.92, 3.05, 30.03], [1.91, 0.38, 28.9], [5.46, 10.24, 28.9], [4.05, 1.35, 28.1], [0.5, 3.94, 28.1], [6.95, 1.29, 27.75], [3.39, 9.34, 27.74], [1.97, 2.23, 26.96], [5.53, 3.07, 26.96], [3.59, 0.41, 25.86], [0.04, 10.21, 25.86], [5.73, 1.34, 25.06], [2.17, 3.94, 25.05], [1.52, 1.27, 24.76], [5.07, 9.36, 24.76], [3.64, 2.23, 23.86], [0.1, 3.05, 24.0], [5.19, 0.4, 22.74], [1.64, 10.23, 22.74], [0.22, 1.36, 22.13], [3.77, 3.93, 22.0], [3.12, 1.27, 21.6], [6.67, 9.36, 21.6], [5.32, 2.18, 20.83], [1.65, 3.07, 20.98]], "largest_force_eV_per_A": 0.035}, "run_times": ["structure search with the learned potential PET-MAD and D3 (112 atoms): 155 s on 16 vCPUs (AMD EPYC).", "r²SCAN+rVV10 relaxation of a slab in our DFT code, 5 runs (48 to 112 atoms): 33 to 207 s each on 16 vCPUs (AMD EPYC).", "r²SCAN+rVV10 single point of a slab in our DFT code, 5 runs (48 to 112 atoms): 37 to 582 s each on 16 vCPUs (AMD EPYC, Intel Xeon)."]}